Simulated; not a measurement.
{"formula": "Ag4CuF6", "space_group": "P4/mnc", "property": "effective masses", "method": {"name": "r²SCAN without spin–orbit coupling or phonons, as the bare bands' conductivity masses, averaged over each edge's carriers at 300 K", "program": "The DFT code and BoltzTraP2 26.3.1", "known_error": "We have no test on magnets or on bands as narrow as its holes', whose masses depend strongly on the functional, and whose real carriers often hop as small polarons."}, "notes": ["A carrier's mass is the harmonic mean over directions.", "The distance to the next band is the least at one k-point, among the states within 0.1 eV of the edge.", "A density-of-states mass is that of one band with both spins which would hold as many carriers.", "The moments are held in their order, which a real crystal may have lost at 300 K. Another order, even of nearly the same energy, can halve or double a heavy mass.", "Values are capped at 50 mₑ. A heavier mass is only rough, and the interpolation's noise can make it far too light.", "The remaining notes are on the crystal's structure and ground state.", "r²SCAN can choose the wrong magnetic order, or give one to a crystal that really has none."], "caution": "Some of these results are doubtful; see the notes after them.", "structure": {"cell": {"a": 6.673, "c": 6.754}, "sites": [["Ag", "8g", 0.1481, 0.6481, 0.25], ["Cu", "2a", 0, 0, 0], ["F", "4e", 0, 0, 0.2751], ["F", "8h", 0.1119, 0.2989, 0]], "relaxed_in": "r²SCAN", "starting_structure": "a calculated one from the Alexandria database"}, "values": {"electron_mass_mₑ": 0.55, "electron_masses_by_direction_mₑ": {"in the ab plane": 0.51, "along c": 0.68}, "electron_density_of_states_mass_mₑ": 0.34, "effective_density_of_conduction_states_at_300_K_per_cm3": 5.1e+18, "conduction_bottom_at": "Γ", "distance_to_the_next_conduction_band_of_its_spin_eV": 0.45, "distance_to_the_conduction_bottom_of_the_other_spin_eV": 0.19, "hole_mass_mₑ": "over 50", "hole_masses_by_direction_mₑ": {"in the ab plane": "over 50", "along c": "over 50"}, "hole_density_of_states_mass_mₑ": 28, "effective_density_of_valence_states_at_300_K_per_cm3": 3.8e+21, "valence_top_at": "Γ", "distance_to_the_next_valence_band_of_its_spin_eV": 0.0, "distance_to_the_valence_top_of_the_other_spin_eV": 0.34}, "ground_state": {"method": "r²SCAN", "program": "dft", "energy_above_hull_meV_per_atom": 53, "magnetic_order": "ferromagnetic", "kind_of_order_is_decided_in_this_method": false}, "notes_on_the_results": {"notes": ["Holes, whose edge lies at Γ: 75 mₑ in the ab plane and 89 along c, with a harmonic mean of 79. Their density-of-states mass, that of one band with both spins which would hold as many carriers as all their valleys do, is 28.3 mₑ. At the edge's own wavevector, the next band of its spin lies 0.08 eV lower. Among the states within 0.1 eV of the edge, that vertical distance falls to zero. The other spin's edge lies about 0.34 eV lower.", "The gap of these bands, 0.66 eV, is well under HSE06's, 2.43, but HSE06 can overstate the gaps of such compounds, so either may be the nearer.", "The remaining notes are on the crystal's structure and ground state.", "The magnetic order is undecided, since the lowest states are too close to rank with confidence.", "The gap depends on the order: in r²SCAN and on the same k-points, another state, with opposed spins and no net moment, has a gap that is 0.10 eV wider.", "Without a U, the gap in r²SCAN of a compound with moments on an open d shell can be several times too narrow."]}, "run_times": {"this_property": ["r²SCAN single point with band energies, 8 runs (22 atoms, 128 k-points, spin-polarised): from 12 s (bands at 1 k-point) to 67 s (bands at 160 k-points) on 16 vCPUs (AMD EPYC), summing to 4.9 min.", "BoltzTraP2, band interpolation and Boltzmann transport (22 atoms, 16 bands, 124 irreducible k-points): 6 s on 4 vCPUs (AMD EPYC).", "Together these used 78 vCPU-minutes."]}}